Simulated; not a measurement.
{"formula": "Mg2MnRhAs2", "space_group": "Ibam", "property": "band gap", "method": {"name": "HSE06, without phonons or spin–orbit coupling", "program": "dft", "known_error": "In our tests HSE06 closed several narrow gaps, of up to 0.3 eV, and an optical one of 0.75 eV. A zero can also be false where the real crystal has a lower symmetry."}, "notes": ["The run keeps the crystal's symmetry, so it could miss a gap that needs orbitals or charges to order.", "The remaining notes are on the crystal's structure and ground state.", "r²SCAN can give a metal moments that are too large, or that the real one lacks, and can choose the wrong order."], "values": {"band_gap_eV": 0.0}, "structure": {"cell": {"a": 5.599, "b": 12.639, "c": 5.774}, "sites": [["Mg", "8j", 0.2236, 0.3395, 0], ["Mn", "4a", 0, 0, 0.25], ["Rh", "4b", 0.5, 0, 0.25], ["As", "8j", 0.231, 0.1283, 0]], "relaxed_in": "r²SCAN", "starting_structure": "a calculated one from the Alexandria database"}, "ground_state": {"method": "r²SCAN", "program": "dft", "energy_above_hull_meV_per_atom": 74, "band_gap_eV": 0.0, "magnetic_order": "antiferromagnetic"}, "run_times": {"this_property": ["HSE06 single point with band energies (24 atoms, 50 k-points, bands at 15 k-points, spin-polarised): 20 min on 32 vCPUs (Intel Xeon).", "HSE06 single point (24 atoms, 50 k-points, spin-polarised): 17 min on 32 vCPUs (Intel Xeon).", "Together these used 20 vCPU-hours."]}}